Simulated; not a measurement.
{"formula": "BiInS3", "space_group": "Pnma", "property": "surface energy and band edges", "of": {"face": "(1 0 2)", "termination": "S, with Bi at 0.49 Å beneath it as cut"}, "method": {"name": "r²SCAN+rVV10 on a slab, with HSE06 for the band edges that are marked so", "program": "dft", "known_error": "In our tests on ten faces, ionisation energies were on average 0.4 eV off in HSE06 and 0.8 in r²SCAN, and up to 1.1 and 1.7 too low (MgO), and seven faces' affinities 0.3 and 0.4 eV off on average, and up to 0.9 and 1.2; the surface energy is untested."}, "notes": ["The band edges are the crystal's own, and leave out the face's states in the gap.", "The slab is bare and stoichiometric. A learned potential (PET-OMat) chose its cut and starting positions, from which r²SCAN+rVV10 relaxed it, with its middle held. A reconstruction may have been missed.", "The remaining notes are on the crystal's structure and ground state.", "Without spin–orbit coupling, the gap in r²SCAN+rVV10 of a compound of Pb, Bi or Po can be far wider than the real one, as it is in PbTe and Bi₂Te₃.", "With spin–orbit coupling a gap in r²SCAN+rVV10 is usually too narrow, so it needn't be nearer the real one than the gap without."], "caution": "The crystal's structure or ground state is in some doubt; see the notes after the results.", "structure": {"cell": {"a": 9.333, "b": 3.903, "c": 13.11}, "sites": [["Bi", "4c", 0.0166, 0.25, 0.155], ["In", "4c", 0.1571, 0.25, 0.5428], ["S", "4c", 0.1605, 0.25, 0.9776], ["S", "4c", 0.3053, 0.25, 0.7095], ["S", "4c", 0.4965, 0.25, 0.1153]], "relaxed_in": "r²SCAN+rVV10", "starting_structure": "a calculated one from the Alexandria database", "slab": {"atoms": 60, "thickness_A": 16.1, "surface_cell": {"a": 3.9, "b": 22.81, "gamma": 90.0}}}, "values": {"surface_energy_J_per_m2": 0.46, "ionisation_energy_eV": 6.17, "electron_affinity_eV": 4.44, "ionisation_energy_hse06_eV": 6.43, "electron_affinity_hse06_eV": 4.26, "gap_at_face_eV": 1.39, "filled_surface_states_above_valence_top_eV": 0.16, "empty_surface_states_below_conduction_bottom_eV": 0.18, "tensile_surface_stress_averaged_over_directions_N_per_m": 0.2, "outer_atoms_move_out_from_slab_middle_A": {"S": -0.03}}, "ground_state": {"method": "r²SCAN+rVV10", "program": "dft", "energy_above_hull_meV_per_atom": 0, "magnetic_order": "none"}, "notes_on_the_results": {"notes": ["The cut breaks 2.2 Bi–S (3.02 Å) and 2.2 In–S (2.56 Å) bonds per nm², besides 4.5 Bi–S (3.09 Å) contacts, for the two new faces together.", "The values leave out spin–orbit coupling, which takes the crystal's gap from 1.73 to 1.41 eV, and can move both band edges.", "The remaining notes are on the crystal's structure and ground state.", "Learned potentials relaxed some other structures of this formula and put them higher, and DFT didn't calculate them, so one may still be lower."]}, "run_times": {"this_property": ["The learned potential PET-OMat, first guess at the structure, which DFT may not use (20 atoms): 13 s on 4 vCPUs (AMD EPYC).", "The learned potential PET-OMat, screening and relaxations of candidate slabs, 3 runs (at most 128 atoms): from 1.9 min (1 face) to 4.1 min (13 faces) on 16 vCPUs, summing to 10 min.", "r²SCAN+rVV10 relaxation in a fixed cell, 8 runs (cell with vacuum): from 13 s (20 atoms, 10 k-points, 6 steps) to 2.3 min (100 atoms, 6 k-points, 7 steps) on 16 vCPUs (AMD EPYC), summing to 8.6 min.", "r²SCAN+rVV10 single point, 5 runs (20 atoms): from 14 s (30 k-points) to 32 s (18 k-points, cell with vacuum) on 4 vCPUs (AMD EPYC), summing to 96 s.", "r²SCAN+rVV10 single point, 11 runs: from 11 s (40 atoms, 4 k-points, cell with vacuum) to 1.7 min (100 atoms, 8 k-points, cell with vacuum) on 16 vCPUs, summing to 6.8 min.", "r²SCAN+rVV10 single point with band energies, 4 runs (cell with vacuum): from 44 s (40 atoms, 18 k-points, bands at 21 k-points) to 2.9 min (100 atoms, 6 k-points, bands at 16 k-points) on 16 vCPUs (AMD EPYC), summing to 6.6 min.", "r²SCAN+rVV10 single point with band energies, 2 runs (20 atoms, 24 k-points, bands at 1 k-point): 12 to 13 s each on 4 vCPUs (AMD EPYC).", "HSE06 single point with band energies (20 atoms, 24 k-points, bands at 3 k-points): 22 s on 32 vCPUs (AMD EPYC).", "HSE06 single point, 3 runs (cell with vacuum): from 3.1 min (20 atoms, 8 k-points) to 53 min (60 atoms, 4 k-points) on 16 vCPUs, summing to 68 min.", "HSE06 single point (60 atoms, 5 k-points, cell with vacuum): 86 min on 32 vCPUs (AMD EPYC).", "Together these used 73 vCPU-hours.", "These runs were for 4 cuts of its faces together."]}}